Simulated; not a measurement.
{"formula": "Ca2ZnAs2", "space_group": "Cmc2_1", "property": "piezoelectric response", "method": {"name": "r²SCAN, from the Berry phases and stresses of strained cells, the Born charges and the vibrations at Γ, at 0 K", "program": "our DFT code", "known_error": "In our tests of r²SCAN on three crystals like wurtzite, d₃₃ was 2 to 20% from the measured one, and a soft crystal's coefficients, or those whose electrons' and atoms' parts largely cancel, can be much further off."}, "notes": ["The coefficients are the independent ones of one domain, in Voigt's notation, with x along a and y in the plane of a and b. e is for a held strain, and d for a free crystal. Both change sign in the inverted crystal.", "The remaining notes are on the crystal's structure and ground state.", "The gap in r²SCAN is typically 20 to 30% too narrow, by our tests."], "caution": "The crystal's structure or ground state is in some doubt; see the notes after the results.", "values": {"largest_longitudinal_e_C_per_m2": 0.86, "largest_longitudinal_d_pC_per_N": 21.4, "largest_shear_d_pC_per_N": 29.8, "size_of_hydrostatic_d_pC_per_N": 5.8, "largest_longitudinal_g_mV_m_per_N": 122, "largest_thickness_coupling_k2_percent": 7.1, "largest_shear_thickness_coupling_k2_percent": 11.8, "largest_clamped_film_e31f_C_per_m2": 1.06, "largest_harvesting_figure_GPa": 7.1, "e_C_per_m2": {"e15": -0.05, "e24": -0.34, "e31": -0.02, "e32": -0.6, "e33": 0.86}, "d_pC_per_N": {"d15": -1.1, "d24": -11.5, "d31": -1.3, "d32": -14.2, "d33": 21.4}, "elastic_constants_GPa": {"C11": 127, "C12": 35.3, "C13": 30.4, "C22": 91.4, "C23": 35.0, "C33": 65.5, "C44": 29.6, "C55": 41.4, "C66": 41.9}}, "structure": {"cell": {"a": 4.188, "b": 15.888, "c": 7.13}, "sites": [["Ca", "4a", 0, 0.0303, 0], ["Ca", "4a", 0, 0.2037, 0.3334], ["Zn", "4a", 0, 0.4063, 0.1542], ["As", "4a", 0, 0.1706, 0.7426], ["As", "4a", 0, 0.4361, 0.7914]], "relaxed_in": "r²SCAN", "starting_structure": "a calculated one, made by putting other elements into a structure from the Materials Project or the Crystallography Open Database and relaxing it with the learned potential PET-OMat"}, "ground_state": {"method": "r²SCAN", "program": "our DFT code", "energy_above_hull_meV_per_atom": 0, "magnetic_order": "none"}, "notes_on_the_results": {"notes": ["The longitudinal e is largest in size along c, at +0.86 C/m². Of that, +0.22 comes from the electrons with the atoms held, and +0.64 from the atoms' shifts, to which the vibration at 176 cm⁻¹ (43% As, 37% Ca and 20% Zn, by kinetic energy) gives +0.49.", "A plate's most nearly longitudinal thickness vibration has a coupling k² of up to 7.1%, with the plate's normal along c. Along it, the static permittivity with the cell held is 16.7, and the stiffness against stretching is 66 GPa. A shear thickness vibration's k² is up to 11.8%, with the normal along (x, y, z) = (0.00, 0.51, 0.86). Its motion is along (x, y, z) = (0.00, 0.78, −0.63), with an e of 0.67 C/m² in size and a stiffness at zero field of 22.1 GPa. The static permittivity along that normal is 16.9.", "In a film that its substrate holds in the plane, the transverse coefficient e₃₁,f, which is the charge on its faces for a stretch in the plane, is up to 1.06 C/m² in size, with the film's normal along c. With that normal, e₃₁,f is −1.06 C/m² for a stretch along (x, y, z) = (0.00, 1.00, 0.00), against −0.42 for one across that. Of the −1.06, −0.13 comes from the electrons with the atoms held, and −0.93 from the atoms' shifts, to which the vibration at 176 cm⁻¹ (43% As, 37% Ca and 20% Zn, by kinetic energy) gives −0.50. The harvesting figure e₃₁,f²/ε is up to 7.1 GPa, with the normal along c, where the film's relative permittivity is 18.0.", "In size, the largest longitudinal d is 21.4 pC/N, along c. The largest voltage coefficient g of a plate with electrodes on its faces, which is d over the free crystal's permittivity, both along its normal, is 122 mV m/N, along c. The largest shear coefficient of any cut is 29.8 pC/N in size, with the field along (x, y, z) = (0.00, 0.54, 0.84), and the shear in a plane that contains the field. The hydrostatic coefficient, which is the polarisation that an equal pressure on all sides gives, is 5.8 pC/N in size. For a field along the polar axis, in whichever sense gives the larger result, the least of the three principal strain coefficients is −14.2 pC/N.", "The remaining notes are on the crystal's structure and ground state.", "Only estimates put some other structures of this formula higher, so one may still be lower. They rest partly on a stored DFT result in ABINIT's r²SCAN, shifted by a fit to the scale of our DFT code's r²SCAN, and partly on a structure that a learned potential relaxed, and DFT didn't."]}, "run_times": {"this_property": ["Our DFT code, r²SCAN DFPT Γ-point phonons, permittivity and Born charges with their ground state (10 atoms, 135 k-points, 450-point k-mesh for the density and further k-points of its own for the field's response): 2.3 min on 16 vCPUs (AMD EPYC).", "Our DFT code, r²SCAN single point with Berry-phase polarisation (10 atoms, 320 k-points): 36 s on 4 vCPUs (AMD EPYC).", "Our DFT code, r²SCAN single point with Berry-phase polarisation, 6 runs (10 atoms, 320 k-points): 16 to 19 s each on 16 vCPUs (AMD EPYC), summing to 1.7 min.", "Together these used 66 vCPU-minutes."]}}